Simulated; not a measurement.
{"formula": "Zn2GeO4", "space_group": "R-3", "property": "relaxed structure and ground state", "method": {"name": "optB88-vdW", "program": "VASP 6.6.1", "in_general": "The crystal is relaxed with density functional theory in VASP, a plane-wave PAW code, using optB88-vdW, a nonlocal van der Waals functional, with spin. DFT starts from a learned potential's guess (PET-MAD or PET-OMat) where that lies near the starting structure, and from the starting structure too where the guess goes far. A few collinear magnetic orders are tried wherever a moment survives, and the relaxation keeps the starting symmetry unless such an order lowers it. All this is at 0 K, for perfectly ordered crystals, without zero-point energy, spin–orbit coupling or a Hubbard U. VASP gives the energies, forces and stresses, and our own optimiser moves the atoms and the cell, with the stress corrected for the finite cutoff."}, "structure": {"cell": {"a": 14.37, "c": 9.611}, "sites": [["Zn", "18f", 0.0223, 0.212, 0.0843], ["Zn", "18f", 0.0254, 0.2157, 0.4172], ["Ge", "18f", 0.0204, 0.2147, 0.7498], ["O", "18f", 0.0026, 0.3283, 0.7485], ["O", "18f", 0.0851, 0.2093, 0.9041], ["O", "18f", 0.0886, 0.211, 0.5972], ["O", "18f", 0.1019, 0.2145, 0.25]], "relaxed_in": "optB88-vdW", "starting_structure": "a measured one from the Crystallography Open Database", "before_relaxation": {"space_group": "R-3", "cell": {"a": 14.27, "c": 9.581}, "sites": [["Zn", "18f", 0.021, 0.215, 0.083], ["Zn", "18f", 0.021, 0.215, 0.417], ["Ge", "18f", 0.021, 0.215, 0.75], ["O", "18f", 0.001, 0.329, 0.75], ["O", "18f", 0.091, 0.221, 0.904], ["O", "18f", 0.091, 0.222, 0.597], ["O", "18f", 0.109, 0.223, 0.25]]}}, "values": {"volume_Å3_per_atom": 13.64, "density_g_per_cm3": 4.65, "formation_energy_eV_per_atom": -1.716, "band_gap_eV": 2.01, "least_direct_gap_eV": 2.01, "magnetic_order": "none"}, "measured": ["Measured at an unlisted temperature: a = 14.270 Å and c = 9.581 Å (Soviet Physics Crystallography 15, 387, 1970; COD 9014631). The relaxed volume is 1.7% larger. In the measured cell, the relaxed fractional coordinates put every atom within 0.15 Å of its measured place."], "notes_on_the_results": {"notes": ["Relaxed Zn₂GeO₄: space group R-3, 42 atoms in the primitive cell, 13.64 Å³ per atom, 4.65 g/cm³", "Neighbours: Zn1 and Zn2 have 4 O at 1.95 to 2.00 Å [ZnO₄ tetrahedron, angles 102 to 117°]. Ge has 4 O (2 at 1.77 and 2 at 1.78 Å) [GeO₄ tetrahedron, angles 105 to 112°]. O1, O2, O3 and O4 have 1 Ge at 1.77 to 1.78 Å and 2 Zn at 1.95 to 2.00 Å. The shortest Zn–Ge distance is 3.20 Å and Zn–Zn 3.20 Å.", "DFT ends in this structure both from the starting structure and from a learned potential's guess.", "Formation energy: −1.716 eV per atom, from hcp Zn (space group P6_3/mmc), Ge (space group Fd-3m) and O₂ molecules.", "Magnetism: no moments survive from a start with parallel spins.", "Band gap (optB88-vdW): 2.01 eV, direct, at Γ."]}, "run_times": {"this_calculation": ["The learned potential PET-MAD, first guess at the structure, which DFT may not use (42 atoms): 16 s on 4 vCPUs (AMD EPYC).", "VASP, optB88-vdW single point, 3 runs (42 atoms): from 3.3 min to 26 min (both of those: 2×2×2 k-mesh, spin-polarised, light settings) on 32 vCPUs (AMD EPYC), summing to 35 min.", "The learned potential PET-OMat, finite-difference Hessian to precondition DFT's relaxation, 2 runs (42 atoms): 15 to 17 s each on 4 vCPUs (Intel Xeon).", "VASP, optB88-vdW relaxation, 2 runs (42 atoms, 2×2×2 k-mesh): 7.1 min (3 steps) and 14 min (7 steps) on 32 vCPUs.", "VASP, optB88-vdW single point with band energies (42 atoms, 3×3×3 k-mesh, bands at 50 k-points): 17 min on 32 vCPUs (AMD EPYC).", "Together these used 39 vCPU-hours."]}}